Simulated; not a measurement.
{"formula": "Li5Mn2Fe3O10", "space_group": "P-1", "property": "relaxed structure and formation energy", "method": {"name": "r²SCAN+U (U = 1.7 eV on Mn and 2.5 eV on Fe)", "program": "dft", "known_error": "On oxides and halides with a U in our tests, it missed measured formation enthalpies by 0.03 eV per atom and volumes by 1% on average. Its competing phases and elements may have used any of our builds. Put on one zero, their energies agreed within 0.13 meV per atom in nine of ten, but about one magnetic run in fifty ended in another state."}, "notes": ["A learned potential took the relaxation's first steps, and DFT finished it. No distortion of lower symmetry was looked for, except any that an order of spins or orbitals brings, so the crystal may be unstable against one.", "The hull is built from a list of measured and predicted phases of these elements, in the same method. Most of those were relaxed by a learned potential and then loosely by DFT, which in a few left the potential's cell as it was.", "The energies of the metals with a U, and of O₂, F₂ and Cl₂, each have a shift that is fitted to measured formation enthalpies.", "A label such as Li1 counts that element's sites, in the structure's order.", "The formation energy is relative to bcc Li, Mn's fitted energy, Fe's fitted energy and O₂'s fitted energy.", "The relaxed crystal is itself among the listed phases, one from the Materials Project.", "Its gap is called direct or indirect in the zone of the magnetic cell, which is twice as large as the crystal's primitive cell and folds its bands.", "In our tests on oxides, the gap in r²SCAN with a U missed measured ones by 0.5 eV on average, and was about as often too wide as too narrow.", "r²SCAN+U can choose the wrong magnetic order, or give one to a crystal that really has none."], "caution": "Some of these results are doubtful; see the notes after them.", "values": {"formation_energy_eV_per_atom": -2.0, "energy_above_hull_meV_per_atom": 40, "band_gap_eV": 1.61, "gap_is_direct": false, "least_direct_gap_eV": 1.65, "density_g_per_cm3": 4.27, "volume_Å3_per_atom": 9.18, "magnetic_order": "antiferromagnetic", "kind_of_order_is_decided_in_this_method": true, "net_moment_μB_per_formula_unit": 0.0, "dimensions_of_bonding": 3, "is_polar": false, "nearest_neighbours_Å": {"Mn–O": 1.85, "Fe–O": 1.94, "Li–O": 1.95}, "neighbours": {"Li1 and Li3": "6 O at 2.03 to 2.47 Å [LiO₆ octahedron, uneven bonds, angles 79 to 97°]", "Li2": "6 O (4 at 1.95 to 2.12 and 2 at 2.44 to 2.46 Å) [LiO₆ octahedron, uneven bonds, angles 81 to 102°]", "Mn": "6 O at 1.85 to 2.40 Å [MnO₆ octahedron, uneven bonds, angles 82 to 96°]", "Fe1 and Fe2": "6 O at 1.94 to 2.16 Å [FeO₆ octahedron, uneven bonds, angles 84 to 97°]", "O1": "1 Mn at 1.92 Å, 1 Fe at 1.94 Å and 4 Li at 2.01 to 2.26 Å", "O2": "1 Mn at 2.00 Å, 3 Fe (1 at 2.02, 1 at 2.04 and 1 at 2.16 Å) and 2 Li at 2.44 and 2.46 Å", "O3": "1 Mn at 2.01 Å, 2 Fe at 2.01 and 2.02 Å and 3 Li (2 at 2.11 and 1 at 2.47 Å)", "O4": "2 Mn at 1.85 and 2.16 Å and 4 Li at 1.95 to 2.08 Å", "O5": "3 Fe (1 at 2.01, 1 at 2.03 and 1 at 2.09 Å), 2 Li at 2.12 and 2.21 Å and 1 Mn at 2.40 Å"}, "shortest_distances_of_other_pairs_Å": {"Li–Li": 2.62, "Li–Mn": 2.77, "Mn–Mn": 2.86, "Mn–Fe": 2.88, "Li–Fe": 2.89, "Fe–Fe": 3.01}, "lowest_mixture_of_other_formulas": [{"formula": "LiFeO2", "space_group": "I4_1/amd", "share_of_atoms": 0.6, "formation_energy_eV_per_atom": -1.949, "structure_is_from": "the Materials Project"}, {"formula": "LiMnO2", "space_group": "P2_1/c", "share_of_atoms": 0.4, "formation_energy_eV_per_atom": -2.177, "structure_is_by_analogy": true}], "energy_above_that_mixture_meV_per_atom": 40}, "structure": {"cell": {"a": 5.042, "b": 5.233, "c": 7.746, "alpha": 105.82, "beta": 102.81, "gamma": 102.14}, "sites": [["Li", "1a", 0, 0, 0], ["Li", "2i", 0.1233, 0.2239, 0.7381], ["Li", "2i", 0.291, 0.5748, 0.0821], ["Mn", "2i", 0.4059, 0.8044, 0.8139], ["Fe", "1f", 0.5, 0, 0.5], ["Fe", "2i", 0.1908, 0.3899, 0.3879], ["O", "2i", 0.0603, 0.5971, 0.8371], ["O", "2i", 0.1707, 0.7806, 0.5624], ["O", "2i", 0.262, 0.0311, 0.2633], ["O", "2i", 0.3654, 0.1997, 0.9642], ["O", "2i", 0.4543, 0.3739, 0.6324]], "relaxed_in": "r²SCAN+U (U = 1.7 eV on Mn and 2.5 eV on Fe)", "before_relaxation": {"source": "a calculated one from the Materials Project", "space_group": "P-1", "cell": {"a": 5.106, "b": 5.288, "c": 7.856, "alpha": 106.09, "beta": 102.7, "gamma": 102.07}, "sites": [["Li", "1a", 0, 0, 0], ["Li", "2i", 0.1222, 0.2213, 0.7365], ["Li", "2i", 0.2916, 0.5751, 0.0811], ["Mn", "2i", 0.4042, 0.8019, 0.8113], ["Fe", "1f", 0.5, 0, 0.5], ["Fe", "2i", 0.1929, 0.3932, 0.3889], ["O", "2i", 0.0577, 0.5961, 0.8357], ["O", "2i", 0.1692, 0.7795, 0.5605], ["O", "2i", 0.2651, 0.0343, 0.267], ["O", "2i", 0.3655, 0.1988, 0.9641], ["O", "2i", 0.4549, 0.3753, 0.6329]]}}, "notes_on_the_results": {"notes": ["Through its 6 O, Li1 shares edges with 6 Li, 4 Mn and 2 Fe, and corners with 4 Li (Li–O–Li 169 to 174°) and 2 Fe. Through its 6 O, Li2 shares edges with 5 Li, 2 Mn and 5 Fe, and corners with 1 Li (Li–O–Li 169°), 3 Mn and 2 Fe. Through its 6 O, Li3 shares edges with 7 Li, 3 Mn and 2 Fe, and corners with 1 Li (Li–O–Li 174°), 2 Mn and 3 Fe. Through its 6 O, Mn shares edges with 7 Li, 1 Mn and 4 Fe, and corners with 5 Li and 1 Fe. Through its 6 O, Fe1 shares edges with 6 Li, 2 Mn and 4 Fe, and corners with 2 Li, 2 Mn and 2 Fe (Fe–O–Fe 170°). Through its 6 O, Fe2 shares edges with 5 Li, 3 Mn and 4 Fe, and corners with 5 Li and 1 Fe (Fe–O–Fe 170°).", "The LiMnO₂ in the mixture lies 10 meV per atom below a measured form, which is in space group Pmmn (COD 4001898).", "Another structure of this formula, one from the Materials Project in space group P1, lies 31 meV per atom above the crystal.", "Occupations of the d shells' natural orbitals, out of 1 for each spin, with U = 2.5 eV on Fe and 1.7 eV on Mn: Mn, majority 1.00 × 2, 0.99, 0.98, 0.46 and minority 0.26, 0.16, 0.10, 0.09, 0.07; Fe1, majority 1.00 × 3, 0.99 × 2 and minority 0.30, 0.27, 0.09, 0.08 × 2; Fe2, majority 1.00 × 3, 0.99 × 2 and minority 0.28, 0.26, 0.11, 0.10, 0.09.", "The electrons with a U may settle in several states, and this is the lowest that a search found in this cell."]}, "run_times": {"relaxation_and_ground_state": ["The learned potential PET-OMat, first guess at the structure, which DFT may not use (20 atoms): 11 s on 4 vCPUs (AMD EPYC).", "r²SCAN+U single point, 2 runs (20 atoms, 60 k-points, spin-polarised): 15 to 29 s each on 4 vCPUs.", "r²SCAN+U single point, 3 runs (20 atoms, spin-polarised): from 7 s (60 k-points) to 40 s (288 k-points) on 16 vCPUs (AMD EPYC), summing to 75 s.", "r²SCAN+U search for the lowest filling of the orbitals, 2 runs (spin-polarised, light settings): 44 s (40 atoms, 8 k-points) and 85 s (20 atoms, 18 k-points) on 4 vCPUs (Intel Xeon).", "r²SCAN+U relaxation (20 atoms, 120 k-points, spin-polarised, 6 steps): 38 s on 16 vCPUs (AMD EPYC).", "r²SCAN+U single point, 45 runs (spin-polarised): from 6 s (20 atoms, 120 k-points, light settings) to 51 s (40 atoms, 64 k-points, light settings) on 16 vCPUs, summing to 18 min.", "r²SCAN+U relaxation, 2 runs (40 atoms, spin-polarised, 7 steps): 17 s (30 k-points) and 51 s (36 k-points) on 16 vCPUs.", "r²SCAN+U single point with band energies, 2 runs (40 atoms, 144 k-points, spin-polarised): 51 s (bands at 125 k-points) and 68 s (bands at 46 k-points) on 16 vCPUs.", "Together these used 6.3 vCPU-hours."]}}